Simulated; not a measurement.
{"formula": "Ca2Pd6Ge", "space_group": "C2/m", "property": "surface energy and work function", "of": {"face": "(1 1 0)", "termination": "Pd, with Ca at 0.17 Å beneath it as cut"}, "method": {"name": "r²SCAN on a slab", "program": "dft", "known_error": "In our r²SCAN tests, work functions were 0.2 eV too low on average and up to 0.7 (37 faces of 16 crystals), and five elements' mean surface energies within 21% of measurement; compounds' are untested."}, "notes": ["The surface stress is rough: in our test on one face of a metal, it went from 0.8 to 1.9 N/m with the mesh and the thickness.", "The cut breaks 24.0 Ca–Pd (2.95 to 3.47 Å) and 15.0 Pd–Pd (2.75 to 2.77 Å) bonds per nm², for the two new faces together.", "The slab is bare and stoichiometric. A learned potential (PET-OMat) chose its cut and starting positions, from which r²SCAN relaxed it. A reconstruction may have been missed, and no other thickness was tried."], "values": {"surface_energy_J_per_m2": 1.3, "work_function_eV": 3.32, "tensile_surface_stress_averaged_over_directions_N_per_m": 1.0, "outer_atoms_move_out_from_slab_middle_A": {"Pd": -0.13}}, "structure": {"cell": {"a": 9.801, "b": 5.653, "c": 6.058, "beta": 105.15}, "sites": [["Ca", "4i", 0.3588, 0, 0.1614], ["Pd", "4i", 0.1181, 0, 0.692], ["Pd", "8j", 0.1365, 0.2569, 0.3105], ["Ge", "2a", 0, 0, 0]], "relaxed_in": "r²SCAN", "starting_structure": "a calculated one from the Alexandria database", "slab": {"atoms": 27, "thickness_A": 14.6, "surface_cell": {"a": 5.66, "b": 6.06, "gamma": 103.1}}}, "ground_state": {"method": "r²SCAN", "program": "dft", "energy_above_hull_meV_per_atom": 34, "magnetic_order": "none"}, "notes_on_the_results": {"notes": ["The remaining notes are on the crystal's structure and ground state.", "The crystal lies 34 meV per atom above another structure of this formula, one built by analogy with a form of Ca₂Pd₆Si, in space group R-3m."]}, "run_times": {"this_property": ["The learned potential PET-OMat, first guess at the structure, which DFT may not use (9 atoms): 12 s on 4 vCPUs (AMD EPYC).", "The learned potential PET-OMat, screening and relaxations of candidate slabs, 3 runs (at most 112 atoms): from 37 s (1 face) to 2.4 min (14 faces) on 16 vCPUs, summing to 3.9 min.", "r²SCAN relaxation in a fixed cell, 3 runs (27 atoms, cell with vacuum, 4 steps): from 38 s to 77 s (both of those: 42 k-points) on 16 vCPUs (Intel Xeon), summing to 2.8 min.", "r²SCAN single point, 6 runs: from 30 s (9 atoms, 1,200 k-points) to 1.7 min (27 atoms, 90 k-points, cell with vacuum) on 16 vCPUs (Intel Xeon), summing to 5.8 min.", "Together these used 3.3 vCPU-hours.", "These runs were for 3 cuts of its faces together."]}}